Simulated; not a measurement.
{"formula": "Cu2O", "space_group": "Cmcm", "property": "orbital make-up of the electronic states", "method": {"name": "r²SCAN, with Löwdin's projections of the states", "program": "our DFT code", "known_error": "In our tests on 61 crystals, our DFT code and VASP agreed within 0.05 eV on a centre and 1 point on a share nine times in ten, but another choice of orbitals often changes a share by 10 to 60% of itself, and typically moves a centre by 0.1 eV, or by 0.3 for an early metal's d and 0.7 for a metal's p."}, "notes": ["Our DFT code projects the states on free atoms' orbitals, made orthogonal by Löwdin's method, and our own script averages over energy, so counts and shares are approximate.", "A shell's centre is the mean energy of the middle 80% of its filled states, over all its element's atoms, and its marks are the means around their 10% and 90% points. Its count includes its share of the bonds, so a formally empty shell has one too.", "What a shell has below the lowest energy that is counted, as in the 2s bands of N, O and F, is left out, so its count can be short.", "Energies are from the valence-band top, and states are counted down to −12 eV. A shell may have gaps between its marks, so its centre is a mean and needn't be a level. Weight in a distant band can pull a mark far out, and the centre too.", "The shares of the highest filled and the lowest empty state are means over any states that are degenerate with them. Those within 0.3 eV can differ, since a flatter band nearby can outweigh that state.", "The remaining notes are on the crystal's structure and ground state.", "r²SCAN binds monovalent Cu in oxides too weakly against divalent Cu and the metal, by about 0.1 eV for each Cu atom in our test against measurement. So it makes Cu₂O unstable against CuO and Cu, though the real one is stable.", "r²SCAN puts Cu's and Ag's filled d levels too high, so such a compound's gap is typically 0.8 to 1.5 eV too narrow, and can close."], "caution": "Some of these results are doubtful; see the notes after them.", "values": {"filled_shells": {"Cu 3d": {"electrons_per_atom": 9.6, "centre_eV": -2.31, "lower_mark_eV": -4.1, "upper_mark_eV": -1.2}, "O 2p": {"electrons_per_atom": 5.2, "centre_eV": -5.9, "lower_mark_eV": -7.6, "upper_mark_eV": -1.4}}, "shares_within_0.3_eV_of_the_valence_band_top_percent": {"Cu 3d": 67, "O 2p": 22, "the rest": 11}, "shares_within_0.3_eV_of_the_conduction_band_bottom_percent": {"Cu 3d": 47, "O 2p": 8, "the rest": 45}, "shares_of_the_highest_filled_state_percent": {"Cu 3d": 68, "O 2p": 21, "the rest": 11}, "shares_of_the_lowest_empty_state_percent": {"Cu 3d": 53, "O 2p": 7, "the rest": 40}}, "structure": {"cell": {"a": 3.692, "b": 7.215, "c": 5.888}, "sites": [["Cu", "4a", 0, 0, 0], ["Cu", "4c", 0, 0.311, 0.25], ["O", "4c", 0, 0.8437, 0.25]], "relaxed_in": "r²SCAN", "starting_structure": "a calculated one from the Open Quantum Materials Database"}, "ground_state": {"method": "r²SCAN", "program": "our DFT code", "energy_above_hull_meV_per_atom": 120, "magnetic_order": "none"}, "notes_on_the_results": {"notes": ["The rest of the states lies in shells that aren't named, such as most elements' outer s, or in no orbital, as between the atoms. At the conduction-band bottom it is so large that the named shells are a poor description. Most metals' empty p shells aren't projected on, so their neighbours' counts and shares take in part of that weight.", "The remaining notes are on the crystal's structure and ground state.", "Another structure of this formula, a measured one (COD 9007497) in space group Pn-3m, lies 93 meV per atom below the crystal."]}, "run_times": {"this_property": ["Our DFT code, r²SCAN single point with density of states (6 atoms, 405 k-points, 2,890-point k-mesh for the density of states): 11 s on 16 vCPUs (AMD EPYC)."]}}